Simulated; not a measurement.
{"formula": "Ac2H2TeSe", "space_group": "P-3m1", "property": "Bader charges", "method": {"name": "r²SCAN, with Bader's analysis of the density", "program": "our DFT code", "known_error": "In our tests on over 100 crystals, our DFT code's and VASP's mean charges of an element differed by 0.01 e in the median, and by about 0.3 e at most, in perchlorates, where our DFT code's match a calculation with all the electrons."}, "notes": ["A Bader charge is not an oxidation state: in a salt it's usually smaller, and in an alloy it also counts how the atoms share the space.", "Our own script averages the atoms' charges, and gives any maximum of the density on a bond between two like atoms of a non-metal or metalloid to those atoms.", "The values leave out spin–orbit coupling.", "The remaining notes are on the crystal's structure and ground state.", "The gap in r²SCAN is typically 20 to 30% too narrow, by our tests.", "With spin–orbit coupling a gap in r²SCAN is usually too narrow, so it needn't be nearer the real one than the gap without."], "values": {"mean_charges_e": {"Ac": 1.97, "H": -0.68, "Te": -1.25, "Se": -1.34}, "mean_basin_volumes_Å3": {"Ac": 24.6, "H": 10.0, "Te": 40.6, "Se": 33.2}}, "structure": {"cell": {"a": 4.36, "c": 8.689}, "sites": [["Ac", "2d", "1/3", "2/3", 0.2644], ["H", "2d", "1/3", "2/3", 0.7368], ["Te", "1a", 0, 0, 0], ["Se", "1b", 0, 0, 0.5]], "relaxed_in": "r²SCAN", "starting_structure": "a calculated one from the Alexandria database"}, "ground_state": {"method": "r²SCAN", "program": "our DFT code", "energy_above_hull_meV_per_atom": 3, "magnetic_order": "none"}, "run_times": {"this_property": ["Our DFT code, r²SCAN single point with Bader charges (6 atoms, 375 k-points): 17 s on 4 vCPUs (Intel Xeon)."]}}